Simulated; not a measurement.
{"formula": "K3Cu2InF9", "space_group": "C2/m", "property": "magnetic ground state among collinear orders", "method": {"name": "r²SCAN", "program": "dft", "known_error": "On oxides and halides that come out as metals without a U in our tests, it told rightly whether a magnet has a net moment or is an antiferromagnet in 25 of 44, and gave moments to 32 of 38 that have no magnetic order. Its competing phases and elements may have used any of our builds. Put on one zero, their energies agreed within 0.13 meV per atom in nine of ten, but about one magnetic run in fifty ended in another state."}, "notes": ["The moments are spins alone, and a site's is that within a sphere whose radius is about 0.4 of its atom's shortest bond.", "A label such as F2 counts that element's sites, in the structure's order.", "Without a U, r²SCAN can turn an insulating oxide or halide with moments into a metal.", "r²SCAN can give a metal moments that are too large, or that the real one lacks, and can choose the wrong order."], "caution": "Some of these results are doubtful; see the notes after them.", "values": {"magnetic_order": "ferromagnetic", "kind_of_order_is_decided_in_this_method": false, "net_moment_μB_per_formula_unit": 1.0, "magnetisation_T": 0.054, "site_moments_μB": {"Cu": 0.42, "F2": 0.05}, "spin_polarisation_at_fermi_level_percent": -100, "whole_band_gap_of_the_insulating_spin_eV": 1.67, "list_of_orders": [{"order": "parallel spins", "energy_meV_per_magnetic_atom": 0}, {"order": "spins opposed in none of the Cu–Cu pairs at 4.07 Å and all at 6.05 Å", "energy_meV_per_magnetic_atom": 4.3}, {"order": "spins opposed in 1/6 of the Cu–Cu pairs at 4.07 Å and 1/3 at 6.05 Å", "energy_meV_per_magnetic_atom": 17.0}, {"order": "spins opposed in 1/3 of the Cu–Cu pairs at 4.07 Å and 1/3 at 6.05 Å", "energy_meV_per_magnetic_atom": 35}, {"order": "spins opposed in all of the Cu–Cu pairs at 4.07 Å and none at 6.05 Å (0.3 μB on Cu)", "energy_meV_per_magnetic_atom": 102}]}, "structure": {"cell": {"a": 10.387, "b": 5.743, "c": 7.3, "beta": 92.91}, "sites": [["K", "2a", 0, 0, 0], ["K", "4i", 0.3344, 0, 0.6994], ["Cu", "4i", 0.3314, 0, 0.1565], ["In", "2c", 0, 0, 0.5], ["F", "2b", 0, 0.5, 0], ["F", "4e", 0.25, 0.25, 0], ["F", "4i", 0.1483, 0, 0.3229], ["F", "8j", 0.0951, 0.2539, 0.6592]], "relaxed_in": "r²SCAN", "starting_structure": "a calculated one from the Alexandria database"}, "ground_state": {"method": "r²SCAN", "program": "dft", "energy_above_hull_meV_per_atom": 52}, "notes_on_the_results": {"notes": ["By their coarse meshes of k-points, the list's energies can be several meV off.", "The polarisation is averaged over about 0.1 eV, and is negative since it favours the minority spin.", "The crystal's relaxation began in space group P-3m1 with 15 atoms in the primitive cell, and didn't keep that symmetry.", "The magnetic order is undecided, since the lowest states are too close to rank with confidence. One of them has opposed spins and no net moment, and the values are for another. The pairs that F bridges at over 140° are Cu–F–Cu at 3.99 Å (180°) and 4.28 Å (180°).", "This is the lowest state found from ten collinear starts. The list's distances and energies, per Cu, are from rougher runs with fewer k-points, on the structure to which parallel spins first relaxed. With the two compared states relaxed and with the full k-points, the best other state (spins opposed in 1/6 of the pairs at 4.07 Å and 1/3 at 6.05 Å) lies 2.7 meV per Cu higher. The best other state turns over less often than the simplest orders do, as with two layers up and two down, or unevenly, as with one spin in four. Against parallel spins, the lowest of the simplest lies at +14.0 meV per Cu with the full k-points. The list leaves out further states, from +37 up.", "Parallel spins gain 10.5 meV per Cu by a distortion that changes the crystal's symmetry, to which an opposed order led, and the comparison allows for that.", "It is a half-metal, with its gap in the majority spin."]}}